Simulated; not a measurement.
{"formula": "NbMn3B2", "space_group": "P6/mmm", "property": "electric field gradients and quadrupole couplings", "method": {"name": "r²SCAN", "program": "dft", "known_error": "In our tests on 74 crystals, none a known magnet or with a U, 83 quadrupole couplings lay typically 10% from the measured ones, but small ones can be far off, and in four salts with nearly degenerate d orbitals Fe's Mössbauer splittings were mostly 1.6 to 3 times too large."}, "notes": ["The gradients are for atoms at rest. Vzz is the tensor's principal value of largest size. A coupling is the size of eQVzz/h, for the isotope's tabulated quadrupole moment Q (Stone, IAEA, INDC(NDS)-0833, 2021).", "The gradients are those of the magnetic state, whose order, uneven filling of the orbitals or slight distortion can give a site a gradient or an asymmetry that the structure's symmetry forbids. Where it makes a site's atoms differ, the largest is given. An NQR line leaves out the hyperfine field of that order, which would split it.", "The remaining notes are on the crystal's structure and ground state.", "r²SCAN can give a metal moments that are too large, or that the real one lacks, and can choose the wrong order."], "caution": "Some of these results are doubtful; see the notes after them.", "values": {"sites": {"Nb": {"Vzz_1e21_V_per_m2": -7.97, "asymmetry": 0.0, "isotope": "93Nb", "quadrupole_coupling_size_MHz": 61.6, "highest_NQR_line_MHz": 10.3}, "Mn": {"Vzz_1e21_V_per_m2": -7.48, "asymmetry": 0.33, "isotope": "55Mn", "quadrupole_coupling_size_MHz": 59.7, "highest_NQR_line_MHz": 17.5}, "B": {"Vzz_1e21_V_per_m2": -0.92, "asymmetry": 0.0, "Vzz_axis": "along c", "isotope": "11B", "quadrupole_coupling_size_MHz": 0.904, "highest_NQR_line_MHz": 0.452}}}, "structure": {"cell": {"a": 4.918, "c": 3.078}, "sites": [["Nb", "1a", 0, 0, 0], ["Mn", "3g", 0.5, 0, 0.5], ["B", "2c", "1/3", "2/3", 0]], "relaxed_in": "r²SCAN", "starting_structure": "a guess, made by putting other elements into a known structure and scaling its cell"}, "ground_state": {"method": "r²SCAN", "program": "dft", "energy_above_hull_meV_per_atom": 217, "magnetic_order": "ferromagnetic", "kind_of_order_is_decided_in_this_method": false}, "notes_on_the_results": {"notes": ["By Löwdin's projections, B's p orbital along the axis of Vzz holds 0.98 electrons, and the two across it 0.92 each on average. These counts move charge from anions to cations, so they compare only between sites with like neighbours, and to about 0.03 electron. In our tests an imbalance of under 0.2 electron followed the gradient poorly.", "At Nb and Mn, a coarser mesh of k-points may change the gradient by up to a quarter, or by 0.04 × 10²¹ V/m² where it is small.", "The remaining notes are on the crystal's structure and ground state.", "The magnetic order is undecided, since the lowest states are too close to rank with confidence."]}, "run_times": {"this_property": ["r²SCAN single point with electric field gradients (6 atoms, 7,514 k-points, spin-polarised): 30 s on 16 vCPUs (AMD EPYC).", "r²SCAN single point with electric field gradients (6 atoms, 3,549 k-points, spin-polarised): 48 s on 4 vCPUs (AMD EPYC).", "r²SCAN single point (6 atoms, 1,600 k-points, spin-polarised): 31 s on 4 vCPUs (AMD EPYC).", "Together these used 13 vCPU-minutes."]}}